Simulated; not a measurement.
{"formula": "MnGeO3", "space_group": "Pbca", "property": "formation and cohesive energy", "units": {"formation energy": "eV per atom", "cohesive energy": "eV per atom"}, "notes": ["These energies are for 0 K, without zero-point motion, and without spin–orbit coupling unless their method names it.", "The starting structure is a calculated one from the Materials Project, with 80 atoms in the primitive cell.", "The ground states with a U are in r²SCAN+U (U = 1.7 eV on Mn) and PBE+U (U = 3.9 eV on Mn).", "Each ground state has the lowest of a few collinear magnetic orders, which needn't be the real crystal's.", "A method without structure_from relaxed the crystal itself. Its time sums all of its runs on this crystal, with any search of magnetic orders. A method with structure_from starts from that ground state, whose runs its time leaves out, and so does one with relaxed_again_from, which then relaxes the crystal by its own method. Runs on elements and free atoms, which many crystals share, are mostly left out too. Machines differ, so like runs' times can differ severalfold. K-points are counted before symmetry."], "caution": "Some of these results are doubtful; see the notes after them.", "calculated": {"the local density approximation": [{"method": "LDA", "program": "our DFT code", "notes": ["Its PAW files were made for PBE, and in tests two programs' LDA formation energies typically differed by 0.01 eV per atom, and by 0.02 in oxides."], "values": {"formation energy": -1.661}, "magnetic_order": "antiferromagnetic", "vCPU_hours": 56, "longest_run": "Our DFT code, LDA relaxation (80 atoms, 40 k-points, spin-polarised, 6 steps): 11 min on 16 vCPUs (Intel Xeon)"}], "GGAs": [{"method": "BLYP", "program": "our DFT code", "values": {"formation energy": -1.586}, "magnetic_order": "antiferromagnetic", "vCPU_hours": 34, "longest_run": "Our DFT code, BLYP single point with band energies (80 atoms, 48 k-points, bands at 45 k-points, spin-polarised): 12 min on 16 vCPUs (Intel Xeon)"}, {"method": "PBE", "program": "our DFT code", "values": {"formation energy": -1.517}, "magnetic_order": "antiferromagnetic", "vCPU_hours": 37, "longest_run": "Our DFT code, PBE single point with band energies (80 atoms, 40 k-points, bands at 8 k-points, spin-polarised): 20 min on 16 vCPUs (Intel Xeon)"}, {"method": "PBEsol", "program": "our DFT code", "values": {"formation energy": -1.529}, "magnetic_order": "antiferromagnetic", "vCPU_hours": 32, "longest_run": "Our DFT code, PBEsol single point with band energies (80 atoms, 40 k-points, bands at 8 k-points, spin-polarised): 6.8 min on 16 vCPUs (Intel Xeon)"}, {"method": "revPBE", "program": "our DFT code", "values": {"formation energy": -1.432}, "magnetic_order": "antiferromagnetic", "vCPU_hours": 32, "longest_run": "Our DFT code, revPBE single point (80 atoms, 40 k-points, spin-polarised): 7.1 min on 16 vCPUs (Intel Xeon)"}, {"method": "RPBE", "program": "our DFT code", "values": {"formation energy": -1.442}, "magnetic_order": "antiferromagnetic", "vCPU_hours": 27, "longest_run": "Our DFT code, RPBE single point (80 atoms, 40 k-points, spin-polarised): 13 min on 16 vCPUs (Intel Xeon)"}], "GGAs with dispersion forces": [{"method": "BEEF-vdW", "program": "VASP 6.6.1", "values": {"formation energy": -1.623}, "magnetic_order": "antiferromagnetic"}, {"method": "optB86b-vdW", "program": "VASP 6.6.1", "values": {"formation energy": -1.66}, "magnetic_order": "antiferromagnetic"}, {"method": "optB88-vdW", "program": "VASP 6.6.1", "values": {"formation energy": -1.715}, "magnetic_order": "antiferromagnetic"}, {"method": "PBE+D3", "program": "our DFT code", "caution": "Some of these results are doubtful; see the notes after them.", "values": {"formation energy": -1.593}, "magnetic_order": "antiferromagnetic", "vCPU_hours": 26, "longest_run": "Our DFT code, PBE+D3 relaxation (80 atoms, 24 k-points, spin-polarised, 5 steps): 8.4 min on 16 vCPUs (Intel Xeon)"}, {"method": "rev-vdW-DF2", "program": "VASP 6.6.1", "values": {"formation energy": -1.638}, "magnetic_order": "antiferromagnetic"}, {"method": "revPBE+D3", "program": "our DFT code", "caution": "Some of these results are doubtful; see the notes after them.", "values": {"formation energy": -1.567}, "magnetic_order": "antiferromagnetic", "vCPU_hours": 28, "longest_run": "Our DFT code, revPBE+D3 single point with band energies (80 atoms, 40 k-points, bands at 45 k-points, spin-polarised): 9.4 min on 16 vCPUs (Intel Xeon)"}, {"method": "rVV10", "program": "VASP 6.6.1", "notes": ["The ground state's runs didn't search the filling of the open d or f shell, so a state of lower energy, perhaps with a gap, may have been missed."], "values": {"formation energy": -1.628}, "magnetic_order": "antiferromagnetic"}, {"method": "vdW-DF-cx", "program": "VASP 6.6.1", "values": {"formation energy": -1.612}, "magnetic_order": "antiferromagnetic", "notes_on_the_results": {"notes": ["Its formation energy is from antiferromagnetic fcc Mn (space group Fm-3m, not its usual form), Ge (space group Fd-3m) and O₂ molecules."]}}, {"method": "vdW-DF2", "program": "VASP 6.6.1", "values": {"formation energy": -1.718}, "magnetic_order": "antiferromagnetic"}, {"method": "vdW-DF3-opt2", "program": "VASP 6.6.1", "values": {"formation energy": -1.66}, "magnetic_order": "antiferromagnetic", "notes_on_the_results": {"notes": ["Its formation energy is from antiferromagnetic fcc Mn (space group Fm-3m, not its usual form), Ge (space group Fd-3m) and O₂ molecules."]}}], "meta-GGAs": [{"method": "LAK", "program": "VASP 6.6.1", "values": {"formation energy": -1.971}, "magnetic_order": "antiferromagnetic"}, {"method": "MS2", "program": "VASP 6.6.1", "values": {"formation energy": -1.701}, "magnetic_order": "antiferromagnetic", "notes_on_the_results": {"notes": ["Its formation energy is from antiferromagnetic distorted δ-Mn (space group I4/mmm, not its usual form), Ge (space group Fd-3m) and O₂ molecules."]}}, {"method": "r²SCAN", "program": "our DFT code", "values": {"formation energy": -1.885, "cohesive energy": 5.01}, "magnetic_order": "antiferromagnetic", "vCPU_hours": 28, "longest_run": "Our DFT code, r²SCAN single point with band energies (80 atoms, 40 k-points, bands at 6 k-points, spin-polarised): 8.0 min on 16 vCPUs (Intel Xeon)", "notes_on_the_results": {"notes": ["Its formation energy is from antiferromagnetic δ-Mn (space group Im-3m, lower in r²SCAN than its usual form), Ge (space group Fd-3m) and O₂ molecules."]}}, {"method": "r²SCAN", "program": "VASP 6.6.1", "values": {"formation energy": -1.877, "cohesive energy": 4.98}, "magnetic_order": "antiferromagnetic", "notes_on_the_results": {"notes": ["Its formation energy is from antiferromagnetic δ-Mn (space group Im-3m, lower in r²SCAN than its usual form), Ge (space group Fd-3m) and O₂ molecules."]}}, {"method": "r²SCAN+D3", "program": "our DFT code", "caution": "Some of these results are doubtful; see the notes after them.", "values": {"formation energy": -1.927}, "magnetic_order": "antiferromagnetic", "vCPU_hours": 35, "longest_run": "Our DFT code, r²SCAN+D3 single point (80 atoms, 12 k-points, spin-polarised, light settings): 3.9 min on 16 vCPUs (Intel Xeon)"}, {"method": "r²SCAN+D4", "program": "our DFT code", "values": {"formation energy": -1.935}, "magnetic_order": "antiferromagnetic", "vCPU_hours": 36, "longest_run": "Our DFT code, r²SCAN+D4 single point (80 atoms, 12 k-points, spin-polarised, light settings): 3.9 min on 16 vCPUs (Intel Xeon)"}, {"method": "r²SCAN+rVV10", "program": "our DFT code", "values": {"formation energy": -1.928, "cohesive energy": 5.14}, "magnetic_order": "antiferromagnetic", "vCPU_hours": 39, "longest_run": "Our DFT code, r²SCAN+rVV10 relaxation (80 atoms, 24 k-points, spin-polarised, 5 steps): 9.4 min on 16 vCPUs (Intel Xeon)", "notes_on_the_results": {"notes": ["Its formation energy is from antiferromagnetic δ-Mn (space group Im-3m, lower in r²SCAN+rVV10 than its usual form), Ge (space group Fd-3m) and O₂ molecules."]}}, {"method": "SCAN", "program": "VASP 6.6.1", "values": {"formation energy": -1.844}, "magnetic_order": "antiferromagnetic"}], "functionals with a Hubbard U": [{"method": "PBE+U", "program": "our DFT code", "is_fitted_to_such_measurements": true, "notes": ["The reference energies of O₂, F₂, Cl₂ and each metal with a U, and most values of U, were fitted to measured formation enthalpies, which may have included this crystal's."], "values": {"formation energy": -2.042}, "magnetic_order": "antiferromagnetic", "vCPU_hours": 25, "longest_run": "Our DFT code, PBE+U relaxation (80 atoms, 48 k-points, spin-polarised, 5 steps): 15 min on 16 vCPUs (Intel Xeon)"}, {"method": "r²SCAN+U", "program": "our DFT code", "is_fitted_to_such_measurements": true, "notes": ["The reference energies of O₂, F₂, Cl₂ and each metal with a U, and most values of U, were fitted to measured formation enthalpies, which may have included this crystal's."], "values": {"formation energy": -1.992}, "magnetic_order": "antiferromagnetic", "vCPU_hours": 29, "longest_run": "Our DFT code, r²SCAN+U single point with band energies (80 atoms, 40 k-points, bands at 23 k-points, spin-polarised): 17 min on 16 vCPUs (Intel Xeon)"}], "hybrid functionals": [{"method": "B3LYP", "program": "our DFT code", "values": {"formation energy": -1.916}, "magnetic_order": "antiferromagnetic", "vCPU_hours": 63, "longest_run": "Our DFT code, B3LYP single point (80 atoms, 4 k-points, spin-polarised): 21 min on 32 vCPUs (Intel Xeon)"}, {"method": "HSE06", "program": "our DFT code", "values": {"formation energy": -1.847}, "magnetic_order": "antiferromagnetic", "vCPU_hours": 54, "longest_run": "Our DFT code, HSE06 single point (80 atoms, 4 k-points, spin-polarised): 10 min on 32 vCPUs (Intel Xeon)"}, {"method": "HSEsol", "program": "our DFT code", "values": {"formation energy": -1.911}, "magnetic_order": "antiferromagnetic", "vCPU_hours": 135, "longest_run": "Our DFT code, HSEsol relaxation (80 atoms, 4 k-points, spin-polarised, 7 steps): 82 min on 32 vCPUs (Intel Xeon)"}, {"method": "PBE0", "program": "our DFT code", "values": {"formation energy": -1.858}, "magnetic_order": "antiferromagnetic", "vCPU_hours": 58, "longest_run": "Our DFT code, PBE0 single point (80 atoms, 4 k-points, spin-polarised): 18 min on 32 vCPUs (Intel Xeon)"}, {"method": "r²SCAN0", "program": "our DFT code", "values": {"formation energy": -2.023}, "magnetic_order": "antiferromagnetic", "vCPU_hours": 54, "longest_run": "Our DFT code, r²SCAN0 single point (80 atoms, 4 k-points, spin-polarised): 14 min on 32 vCPUs (Intel Xeon)"}, {"method": "r²SCANh", "program": "our DFT code", "values": {"formation energy": -1.954}, "magnetic_order": "antiferromagnetic", "vCPU_hours": 51, "longest_run": "Our DFT code, r²SCANh single point (80 atoms, 4 k-points, spin-polarised): 15 min on 32 vCPUs (Intel Xeon)"}]}, "without_a_value": [{"methods": ["AM05 in VASP"], "why": "It ran, and gave no value of this that we count. Its report says: Elemental O couldn't be calculated in AM05, so there is no formation energy."}, {"methods": ["revTPSS in VASP"], "why": "It gave no result. It was stopped before it finished."}, {"methods": ["OFR2 in VASP"], "why": "Our set-up doesn't run it."}], "notes_on_the_results": {"notes_on_several_methods": [{"methods": ["BLYP", "PBE", "PBEsol", "revPBE", "RPBE", "BEEF-vdW"], "note": "Its formation energy is from α-Mn (space group I-43m, taken as ferrimagnetic, unlike the real metal), Ge (space group Fd-3m) and O₂ molecules."}, {"methods": ["optB86b-vdW", "optB88-vdW", "PBE+D3", "rev-vdW-DF2", "revPBE+D3", "rVV10", "vdW-DF2"], "note": "Its formation energy is from antiferromagnetic γ-Mn (space group I4/mmm, not its usual form), Ge (space group Fd-3m) and O₂ molecules."}, {"methods": ["PBE+D3", "revPBE+D3", "r²SCAN+D3", "HSE06+D3"], "note": "D3's coefficients change steeply with this crystal's size, which may have given it a false cell, energy, modulus or magnetic order."}, {"methods": ["LAK", "r²SCAN+D3", "r²SCAN+D4", "SCAN", "B3LYP", "HSE06", "HSEsol", "PBE0", "r²SCAN0", "r²SCANh"], "note": "Its formation energy is from antiferromagnetic δ-Mn (space group Im-3m, not its usual form), Ge (space group Fd-3m) and O₂ molecules."}]}}